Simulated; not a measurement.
{"formula": "BaIrO3", "space_group": "Cmcm", "property": "Mössbauer parameters", "of": {"nucleus": "193Ir"}, "method": {"name": "r²SCAN", "program": "dft", "known_error": "These runs use the DFT code's usual PAW data, as the ground state did."}, "notes": ["The hyperfine field rests on the calculated magnetic order, leaves out its orbital and dipolar parts, which can be as large, and isn't given as a value. It has hardly been tested at this nucleus, and may be several times off.", "Spin–orbit coupling is left out, which can move the gradients at and beside Ir. In our tests it moved some heavy elements' by next to nothing, and Bi's in Bi₂Se₃ by over half.", "The gradients are those of the magnetic state, whose order, uneven filling of the orbitals or slight distortion can give a site a gradient or an asymmetry that the structure's symmetry forbids.", "The gradient at Ir depends on how its open d shell is filled, which spin–orbit coupling, left out here, can change. In our tests on four salts of Fe with nearly degenerate d orbitals, the splittings were mostly 1.6 to 3 times too large.", "The remaining notes are on the crystal's structure and ground state.", "Without a U, r²SCAN can turn an insulating oxide or halide with moments into a metal.", "r²SCAN can give a metal moments that are too large, or that the real one lacks, and can choose the wrong order."], "caution": "The crystal's structure or ground state is in some doubt; see the notes after the results.", "structure": {"cell": {"a": 3.29, "b": 10.733, "c": 7.642}, "sites": [["Ba", "4c", 0, 0.2482, 0.25], ["Ir", "4a", 0, 0, 0], ["O", "4c", 0, 0.9455, 0.25], ["O", "8f", 0, 0.3879, 0.5402]], "relaxed_in": "r²SCAN", "starting_structure": "a calculated one from the Alexandria database"}, "values": {"sites": {"Ir": {"isomer_shift_mm_per_s": -0.92, "quadrupole_splitting_mm_per_s": 0.84, "Vzz_1e21_V_per_m2": 5.21, "asymmetry": 0.52, "Vzz_axis": "along a", "contact_hyperfine_field_T": null}}}, "ground_state": {"method": "r²SCAN", "program": "dft", "energy_above_hull_meV_per_atom": 76, "magnetic_order": "antiferromagnetic", "kind_of_order_is_decided_in_this_method": false}, "notes_on_the_results": {"notes": ["The parameters are for atoms at rest. Velocities are for the γ ray of 73 keV. The splitting has the sign of eQVzz, for the ground level's tabulated quadrupole moment Q of +751 mb (Stone, IAEA, INDC(NDS)-0833, 2021).", "At Ir the calculation gives a contact hyperfine field of size 31.8 T.", "By Löwdin's projections in the DFT code, Ir's d orbitals hold 7.06 electrons, and dxy + dx²−y² − (dxz + dyz)/2 − dz² is +0.32, with z along the axis of Vzz. These counts move charge from anions to cations, so they compare only between sites with like neighbours, and to about 0.03 electron. A positive imbalance makes Vzz more positive, but uneven p orbitals, which aren't counted, often outweigh it.", "The isomer shift is against Ir metal, from the density at the nucleus by a straight line that is fitted to the measured shifts of 7 sites. So few sites make the known error itself unsure, and five of them are complex ions, which we calculated in salts of our own choice.", "The remaining notes are on the crystal's structure and ground state.", "The crystal lies 76 meV per atom above another structure of this formula, one from our own calculations in space group Pnma.", "Another structure of this formula, a measured one (COD 4124001) in space group C2/m, lies 65 meV per atom below the crystal.", "The magnetic order is undecided, since the lowest states are too close to rank with confidence."]}, "run_times": {"this_property": ["r²SCAN single point with electric field gradients (20 atoms, 900 k-points, spin-polarised): 3.0 min on 16 vCPUs (Intel Xeon).", "r²SCAN single point with electric field gradients on a coarser k-mesh as a check (20 atoms, 384 k-points, spin-polarised): 87 s on 16 vCPUs (Intel Xeon).", "r²SCAN single point (20 atoms, 384 k-points, spin-polarised): 44 s on 16 vCPUs (AMD EPYC).", "Together these used 83 vCPU-minutes."]}}